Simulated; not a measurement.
{"formula": "Sn2AsP", "space_group": "R-3m", "property": "electric field gradients and quadrupole couplings", "method": {"name": "r²SCAN", "program": "dft", "known_error": "In our tests on 74 crystals, 83 quadrupole couplings of various elements lay typically 10% from the measured ones, and within 25% four times in five, though small ones can be far off."}, "notes": ["The gradients are for atoms at rest. Vzz is the tensor's principal value of largest size. A coupling is the size of eQVzz/h, for the isotope's tabulated quadrupole moment Q (Stone, IAEA, INDC(NDS)-0833, 2021).", "Spin–orbit coupling is left out, which can move the gradients at and beside Sn. In our tests it moved some heavy elements' by next to nothing, and Bi's in Bi₂Se₃ by over half."], "caution": "Some of these results are doubtful; see the notes after them.", "values": {"sites": {"Sn": {"Vzz_1e21_V_per_m2": 0.0}, "As": {"Vzz_1e21_V_per_m2": 1.29, "asymmetry": 0.0, "Vzz_axis": "along c", "isotope": "75As", "quadrupole_coupling_size_MHz": 9.72, "highest_NQR_line_MHz": 4.86}, "P": {"Vzz_1e21_V_per_m2": -0.57, "asymmetry": 0.0}}}, "structure": {"cell": {"a": 3.994, "c": 19.597}, "sites": [["Sn", "6c", 0, 0, 0.2473], ["As", "3a", 0, 0, 0], ["P", "3b", 0, 0, 0.5]], "relaxed_in": "r²SCAN", "starting_structure": "a calculated one from the Alexandria database"}, "ground_state": {"method": "r²SCAN", "program": "dft", "energy_above_hull_meV_per_atom": 47, "magnetic_order": "none"}, "notes_on_the_results": {"notes": ["By Löwdin's projections, As's p orbital along the axis of Vzz holds 1.20 electrons, and the two across it 1.21 each on average. These counts move charge from anions to cations, so they compare only between sites with like neighbours, and to about 0.03 electron. In our tests an imbalance of under 0.2 electron followed the gradient poorly.", "At Sn, Vzz is under 0.005 in size, and is counted as zero.", "At P, a coarser mesh of k-points may change the gradient by up to a quarter, or by 0.04 × 10²¹ V/m² where it is small."]}, "run_times": {"this_property": ["r²SCAN single point with electric field gradients, 2 runs (4 atoms): 8 s (5,324 k-points) and 15 s (10,976 k-points) on 16 vCPUs.", "r²SCAN single point (4 atoms, 2,704 k-points): 32 s on 4 vCPUs (Intel Xeon).", "Together these used 8.3 vCPU-minutes."]}}